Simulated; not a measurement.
{"formula": "Y3Cu2In3", "space_group": "P-62m", "property": "Bader charges", "method": {"name": "r²SCAN, with Bader's analysis of the density", "program": "our DFT code", "known_error": "In our tests on over 100 crystals, our DFT code's and VASP's mean charges of an element differed by 0.01 e in the median, and by about 0.3 e at most, in perchlorates, where our DFT code's match a calculation with all the electrons."}, "notes": ["A Bader charge is not an oxidation state: in a salt it's usually smaller, and in an alloy it also counts how the atoms share the space.", "Our own script averages the atoms' charges, and gives any maximum of the density on a bond between two like atoms of a non-metal or metalloid to those atoms.", "Electrons between the atoms, as in an electride, count as an atom's unless the density has a maximum there."], "structure": {"cell": {"a": 7.477, "c": 3.78}, "sites": [["Y", "3f", 0.4105, 0, 0], ["Cu", "2d", "1/3", "2/3", 0.5], ["In", "3g", 0.7582, 0, 0.5]], "relaxed_in": "r²SCAN", "starting_structure": "a calculated one from the Alexandria database"}, "values": {"mean_charges_e": {"Y": 1.58, "Cu": -1.2, "In": -0.78}, "mean_basin_volumes_Å3": {"Y": 16.7, "Cu": 22.1, "In": 29.6}}, "ground_state": {"method": "r²SCAN", "program": "our DFT code", "energy_above_hull_meV_per_atom": 49, "magnetic_order": "none"}, "run_times": {"this_property": ["Our DFT code, r²SCAN single point with Bader charges (8 atoms, 637 k-points): 27 s on 4 vCPUs (AMD EPYC)."]}}